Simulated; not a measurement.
{"material": "Fm-3m LaS(100) on I-42m V₃S(110)", "family": "joints between two conductors", "design": {"substrate": "V3S", "film": "LaS", "fit": 1}, "method": "One abrupt interface between two stoichiometric slabs in vacuum, at 0 K, with the film strained to the substrate. Indices are on the axes of each space group's standard setting. Each crystal was relaxed beforehand in r²SCAN+rVV10 in VASP. The learned potential PET-MAD ranked its faces and endings, and with D3 chose the arrangement, and but for magnetic metals and some other magnets set the film's thinning and inner displacements and each slab's far face, which DFT holds as they are. r²SCAN+rVV10 in our DFT code (PAW, 480 eV, dipole correction) relaxed up to 6 Å on each side of the interface, and the same atoms of each slab alone, for up to three pairs of endings. The values are those of the pair with the highest work of separation less the cost of its two cuts, which is the potential's less what the bare slabs gain in DFT.", "check_against_measurements": {"summary": "The works were compared with published values for 30 pairs. The 6 pairs of solid elements, whose values rest on estimated surface energies, were 0.27 J/m² off (root mean square), but the 24 of a metal on a carbide, nitride or boride, mostly measured as liquid drops and then raised by 28% (the median by which the solid metals' calculated surface energies exceed their liquids' measured surface tensions), were 1.3 J/m² too high on average, and their differences hardly beat predicting none (1.15 against 1.26 J/m²). The work functions of 41 faces, nearly all of elements, were 0.31 eV off, and 0.11 eV too low on average. Works between other compounds, and the distance, are unchecked. About a fifth of the library was added after this comparison: most of its magnets, ordered alloys and semimetals, every crystal of over 24 atoms, and those with Pr, Nd or a noble gas.", "properties": {"work of separation": {"bar": "missed, with an error in a change of 1.18 J/m², against a bar of 0.45 and 1.44 for predicting no change", "least_change_taken_as_resolved": "1.45 J/m²"}, "contact potential": {"bar": "missed, with an error in a change of 0.41 eV, against a bar of 0.30 and 0.82 for predicting no change", "least_change_taken_as_resolved": "0.45 eV"}}}, "warnings": ["Nothing tests how far the two crystals would react in time, or whether this interface could be grown. Other faces, endings or oxygen contents can give very different values."], "substrate": {"formula": "V3S", "space_group": "I-42m", "lattice_lengths_A": [9.382, 9.382, 4.521], "face": "(110)", "cells_in_the_ending": 1, "outer_planes_before_relaxing": "V₃, S₂ at 0.7 Å, V at 1.4 Å, V₄ at 2.7 Å", "on_the_relaxed_bare_face": "each element's outermost atom lies at a depth of 0.0 Å for V and 0.1 Å for S", "bare_work_function_eV": 3.58}, "film": {"formula": "LaS", "space_group": "Fm-3m", "lattice_lengths_A": [5.866, 5.866, 5.866], "face": "(100)", "cells_in_the_ending": 1, "outer_planes_before_relaxing": "LaS, LaS at 2.9 Å", "on_the_relaxed_bare_face": "each element's outermost atom lies at a depth of 0.0 Å for S and 0.2 Å for La", "note": "The lattice lengths are the unstrained crystal's, and the bare levels the strained film's.", "bare_work_function_eV": 2.0}, "fit": "5 cells of LaS(100) on 3 of V₃S(110), with [031] along [1-13], in 90.0 Å² and 136 atoms; the film is strained by +3.4% and +1.2% in the plane and −0.7% along its normal", "values": {"work_of_separation_J_per_m2": 1.98, "shortest_distance_across_A": 2.35, "contact_potential_eV": -1.59}, "standard_errors": {}, "definitions": {"work_of_separation_J_per_m2": "The energy to part the interface into two relaxed slabs, with the film still strained.", "shortest_distance_across_A": "The shortest distance between an atom of the substrate and one of the film.", "contact_potential_eV": "The film's work function less the substrate's, on the bare faces that join."}, "search": ["the learned potential PET-MAD, with D3's dispersion, relaxed 32 placings, and has a work of separation of 2.07 J/m² for this one", "V₃S ends, before relaxing and in one cell of its face, in V₃, S₂ at 0.7 Å, V at 1.4 Å, V₄ at 2.7 Å", "LaS ends, before relaxing and in one cell of its face, in LaS, LaS at 2.9 Å"], "other_endings": [], "bonding": "shortest distance across 2.35 Å (S–V, the film's atom first); contacts within 1.17 times their covalent radii and 0.7 Å of both atoms' shortest: S–V 8.9 per nm² at 2.35–2.91 Å, La–V 8.9 per nm² at 2.85–3.44 Å, La–S 6.7 per nm² at 2.87–3.30 Å", "structure": {"cell_A": [[6.782, 6.634, 0.0], [-6.782, 6.634, 0.0], [0.0, 0.0, 35.84]], "symbols": "V V V S S V V V V V V S S V V V V V V S S V V V V V V S S V V V V V V S S V V V V V V S S V V V V V V S S V V V V V V S S V V V V V V S S V V V V V V S S V V V V V V S S V V V V V V S S V V V La S La S La S La S La S La S La S La S La S La S La S La S La S La S La S La S La S La S La S La S", "substrate_atoms": 96, "positions_from_the_learned_potential_A": [[-3.55, 6.63, 6.67], [0.04, 9.06, 6.97], [2.3, 10.84, 6.98], [2.32, 8.5, 6.81], [0.06, 11.4, 6.8], [-5.6, 6.63, 7.77], [1.12, 7.87, 9.01], [-3.4, 5.39, 9.01], [-1.21, 9.22, 9.02], [1.05, 10.67, 9.03], [-1.03, 6.63, 10.24], [0.02, 11.37, 10.97], [2.28, 8.53, 10.96], [2.26, 10.9, 11.37], [0.0, 9.01, 11.37], [1.17, 6.63, 11.65], [-5.61, 6.63, 12.97], [2.27, 9.01, 13.29], [0.0, 10.91, 13.28], [0.04, 8.54, 13.69], [-4.5, 4.73, 13.7], [-3.3, 6.64, 14.41], [-1.14, 7.89, 15.62], [1.11, 12.07, 15.6], [1.06, 9.31, 15.65], [-3.42, 4.03, 15.63], [1.18, 6.68, 16.88], [-4.53, 4.77, 17.55], [0.05, 8.55, 17.66], [0.04, 10.9, 18.03], [2.38, 9.08, 17.87], [-1.3, 6.67, 18.19], [5.49, 6.63, 6.67], [2.3, 2.43, 6.97], [-2.22, 10.84, 6.98], [-2.2, 8.5, 6.81], [2.32, 4.76, 6.8], [3.44, 6.63, 7.77], [-3.4, 7.87, 9.01], [-1.14, 12.02, 9.01], [1.06, 2.59, 9.02], [3.31, 4.04, 9.03], [-5.56, 6.63, 10.24], [2.28, 4.74, 10.97], [-2.25, 8.53, 10.96], [-2.26, 10.9, 11.37], [2.26, 2.37, 11.37], [-3.35, 6.63, 11.65], [3.43, 6.63, 12.97], [-2.23, 8.99, 13.27], [2.25, 4.27, 13.28], [-4.5, 8.52, 13.64], [4.51, 4.71, 13.71], [5.72, 6.64, 14.38], [1.09, 1.25, 15.56], [3.36, 5.42, 15.62], [-3.44, 9.33, 15.5], [-1.14, 10.73, 15.63], [-3.31, 6.66, 16.89], [4.58, 4.81, 17.67], [-4.46, 8.62, 17.46], [2.27, 4.26, 17.86], [-2.2, 9.13, 17.55], [-5.74, 6.74, 18.01], [0.97, 6.63, 6.67], [-2.22, 2.43, 6.97], [0.04, 4.2, 6.98], [0.06, 1.86, 6.81], [-2.2, 4.76, 6.8], [-1.08, 6.63, 7.77], [-1.14, 1.24, 9.01], [1.12, 5.39, 9.01], [3.32, 9.22, 9.02], [-1.21, 4.04, 9.03], [3.49, 6.63, 10.24], [-2.24, 4.74, 10.97], [0.02, 1.9, 10.96], [0.0, 4.26, 11.37], [-2.26, 2.37, 11.37], [5.69, 6.63, 11.65], [-1.09, 6.63, 12.97], [0.0, 2.38, 13.28], [-2.25, 4.28, 13.28], [4.53, 8.55, 13.68], [0.01, 4.73, 13.71], [1.21, 6.64, 14.42], [3.35, 7.88, 15.6], [-1.17, 5.42, 15.63], [-1.19, 2.64, 15.6], [1.05, 4.03, 15.66], [5.75, 6.62, 16.81], [-0.02, 4.78, 17.62], [4.61, 8.44, 17.58], [-2.28, 4.13, 17.89], [0.08, 2.41, 17.88], [3.14, 6.64, 18.04], [2.41, 5.43, 28.93], [1.06, 8.09, 29.17], [1.06, 8.09, 26.16], [2.41, 5.43, 26.15], [2.43, 5.42, 23.23], [1.09, 8.08, 23.25], [1.01, 8.05, 20.33], [2.45, 5.42, 20.16], [-0.3, 10.74, 28.93], [5.13, 6.76, 29.17], [5.13, 6.76, 26.16], [-0.3, 10.74, 26.15], [-0.31, 10.74, 23.28], [5.11, 6.77, 23.15], [5.2, 6.74, 20.13], [-0.29, 10.73, 20.45], [1.06, 1.45, 28.93], [-0.3, 4.1, 29.17], [-0.3, 4.11, 26.16], [1.06, 1.45, 26.15], [1.04, 1.45, 23.23], [-0.29, 4.1, 23.28], [-0.28, 4.18, 20.41], [0.95, 1.42, 20.2], [-1.66, 6.76, 28.93], [-3.01, 9.41, 29.17], [-3.01, 9.41, 26.16], [-1.66, 6.76, 26.15], [-1.65, 6.77, 23.31], [-3.03, 9.42, 23.22], [-3.07, 9.3, 20.31], [-1.63, 6.77, 20.51], [3.77, 9.41, 28.93], [-4.37, 5.43, 29.17], [-4.37, 5.43, 26.16], [3.77, 9.41, 26.15], [3.77, 9.42, 23.23], [-4.38, 5.44, 23.25], [-4.31, 5.44, 20.33], [3.72, 9.52, 20.28]], "relaxed_positions_A": [[-3.55, 6.63, 6.67], [0.04, 9.06, 6.97], [2.3, 10.84, 6.98], [2.32, 8.5, 6.81], [0.06, 11.4, 6.8], [-5.6, 6.63, 7.77], [1.12, 7.87, 9.01], [-3.4, 5.39, 9.01], [-1.21, 9.22, 9.02], [1.05, 10.67, 9.03], [-1.03, 6.63, 10.24], [0.02, 11.37, 10.97], [2.28, 8.53, 10.96], [2.26, 10.9, 11.37], [0.0, 9.01, 11.37], [1.17, 6.63, 11.65], [-5.61, 6.63, 12.97], [2.26, 9.02, 13.29], [0.0, 10.9, 13.29], [0.02, 8.55, 13.74], [-4.5, 4.73, 13.72], [-3.32, 6.64, 14.45], [-1.18, 7.87, 15.65], [1.08, 12.06, 15.63], [1.07, 9.3, 15.69], [-3.41, 4.03, 15.66], [1.16, 6.67, 16.93], [-4.53, 4.75, 17.6], [0.03, 8.55, 17.71], [0.05, 10.89, 18.11], [2.37, 9.07, 17.93], [-1.32, 6.66, 18.26], [5.49, 6.63, 6.67], [2.3, 2.43, 6.97], [-2.22, 10.84, 6.98], [-2.2, 8.5, 6.81], [2.32, 4.76, 6.8], [3.44, 6.63, 7.77], [-3.4, 7.87, 9.01], [-1.14, 12.02, 9.01], [1.06, 2.59, 9.02], [3.31, 4.04, 9.03], [-5.56, 6.63, 10.24], [2.28, 4.74, 10.97], [-2.25, 8.53, 10.96], [-2.26, 10.9, 11.37], [2.26, 2.37, 11.37], [-3.35, 6.63, 11.65], [3.43, 6.63, 12.97], [-2.24, 9.01, 13.26], [2.25, 4.26, 13.28], [-4.5, 8.52, 13.68], [4.51, 4.71, 13.73], [5.7, 6.63, 14.41], [1.07, 1.24, 15.6], [3.34, 5.42, 15.65], [-3.43, 9.3, 15.56], [-1.14, 10.69, 15.65], [-3.32, 6.64, 17.0], [4.59, 4.81, 17.7], [-4.46, 8.6, 17.51], [2.28, 4.26, 17.92], [-2.23, 9.16, 17.67], [-5.76, 6.73, 18.06], [0.97, 6.63, 6.67], [-2.22, 2.43, 6.97], [0.04, 4.2, 6.98], [0.06, 1.86, 6.81], [-2.2, 4.76, 6.8], [-1.08, 6.63, 7.77], [-1.14, 1.24, 9.01], [1.12, 5.39, 9.01], [3.32, 9.22, 9.02], [-1.21, 4.04, 9.03], [3.49, 6.63, 10.24], [-2.24, 4.74, 10.97], [0.02, 1.9, 10.96], [0.0, 4.26, 11.37], [-2.26, 2.37, 11.37], [5.69, 6.63, 11.65], [-1.09, 6.63, 12.97], [-0.0, 2.38, 13.28], [-2.25, 4.26, 13.28], [4.52, 8.54, 13.71], [0.0, 4.73, 13.74], [1.19, 6.64, 14.45], [3.32, 7.87, 15.63], [-1.2, 5.42, 15.66], [-1.18, 2.63, 15.63], [1.07, 4.03, 15.68], [5.73, 6.62, 16.84], [-0.03, 4.75, 17.66], [4.59, 8.44, 17.64], [-2.27, 4.11, 17.93], [0.09, 2.38, 17.94], [3.14, 6.6, 18.09], [2.43, 5.41, 29.04], [1.07, 8.06, 29.28], [1.07, 8.07, 26.27], [2.43, 5.41, 26.26], [2.44, 5.4, 23.34], [1.1, 8.06, 23.35], [1.02, 8.0, 20.39], [2.49, 5.38, 20.25], [-0.28, 10.72, 29.04], [5.14, 6.74, 29.28], [5.14, 6.74, 26.27], [-0.28, 10.72, 26.26], [-0.28, 10.72, 23.39], [5.14, 6.74, 23.27], [5.25, 6.76, 20.23], [-0.27, 10.7, 20.56], [1.07, 1.43, 29.04], [-0.28, 4.08, 29.28], [-0.28, 4.08, 26.27], [1.07, 1.43, 26.26], [1.05, 1.44, 23.32], [-0.28, 4.08, 23.38], [-0.26, 4.16, 20.48], [1.0, 1.4, 20.3], [-1.64, 6.74, 29.04], [-3.0, 9.39, 29.28], [-3.0, 9.39, 26.27], [-1.64, 6.74, 26.26], [-1.62, 6.74, 23.4], [-2.98, 9.38, 23.32], [-3.01, 9.28, 20.4], [-1.62, 6.73, 20.6], [3.78, 9.39, 29.04], [-4.35, 5.41, 29.28], [-4.35, 5.41, 26.27], [3.78, 9.39, 26.26], [3.79, 9.4, 23.36], [-4.36, 5.42, 23.34], [-4.3, 5.4, 20.39], [3.74, 9.49, 20.44]], "largest_force_eV_per_A": 0.021}, "run_times": ["structure search with the learned potential PET-MAD and D3 (136 atoms): 240 s on 16 vCPUs (AMD EPYC).", "r²SCAN+rVV10 relaxation of a slab in our DFT code, 3 runs (40 to 136 atoms): 44 to 982 s each on 16 vCPUs (AMD EPYC, Intel Xeon).", "r²SCAN+rVV10 single point of a slab in our DFT code, 3 runs (40 to 136 atoms): 33 to 406 s each on 16 vCPUs (AMD EPYC, Intel Xeon)."]}